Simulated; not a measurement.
{"formula": "Sr6Cr2RuO12", "space_group": "P-1", "property": "refractive index and optical absorption", "method": {"name": "r²SCAN+U by independent particles, moved to HSE06's gap, without excitons, local fields, phonons or spin–orbit coupling", "program": "dft", "known_error": "We have no test on magnets, and in our tests on 54 other crystals with direct gaps over 1.2 eV, it missed the refractive index measured below the gap by 3% on average."}, "notes": ["The onsets share the error of HSE06's gap. In our tests on 44 magnetic insulators of 3d metals, HSE06 missed the measured gap, mostly an edge of absorption, by 0.7 eV on average, and was usually too wide.", "Coordinates of k are in the reciprocal axes of the conventional cell.", "The remaining notes are on the crystal's structure and ground state.", "r²SCAN+U can choose the wrong magnetic order, or give one to a crystal that really has none.", "With a U, an order of the d orbitals can distort a crystal far more than it really does."], "caution": "Some of these results are doubtful; see the notes after them.", "values": {"refractive_index_at_long_wavelengths": 2.75, "electronic_permittivity": 7.58, "refractive_index_at_589_nm": 2.13, "refractive_index_at_589_nm_by_polarisation": {"at 11° from a": 1.87, "at 29° from c": 2.07, "perpendicular to the ac plane": 2.49}, "birefringence_at_long_wavelengths": 1.012, "birefringence_at_589_nm": 0.611, "abbe_number": null, "onset_of_direct_absorption_at_1_per_μm_eV": 0.77, "onset_above_band_gap_eV": 0.11, "onset_of_direct_absorption_at_10_per_μm_eV": 0.82, "direct_absorption_at_589_nm_per_μm": 11, "efficiency_of_an_ideal_solar_cell_0.5_μm_thick_by_direct_absorption_percent": 14.4}, "structure": {"cell": {"a": 5.44, "b": 6.847, "c": 8.564, "alpha": 112.11, "beta": 107.66, "gamma": 90.34}, "sites": [["Sr", "2i", 0.1168, 0.7134, 0.2432], ["Sr", "2i", 0.2139, 0.2904, 0.4359], ["Sr", "2i", 0.4521, 0.7078, 0.9033], ["Cr", "2i", 0.3363, 0.9993, 0.6634], ["Ru", "1a", 0, 0, 0], ["O", "1b", 0, 0, 0.5], ["O", "1f", 0.5, 0, 0.5], ["O", "2i", 0.0522, 0.3176, 0.1057], ["O", "2i", 0.1731, 0.0003, 0.8347], ["O", "2i", 0.28, 0.6843, 0.5631], ["O", "2i", 0.328, 0.0004, 0.1685], ["O", "2i", 0.3859, 0.316, 0.7736]], "relaxed_in": "r²SCAN+U (U = 1 eV on Cr)", "starting_structure": "a guess, made by putting other elements into another crystal's structure, and relaxing or resizing it with learned potentials"}, "ground_state": {"method": "r²SCAN+U", "program": "dft", "energy_above_hull_meV_per_atom": 6, "magnetic_order": "ferrimagnetic", "kind_of_order_is_decided_in_this_method": false}, "notes_on_the_results": {"notes": ["Every transition is moved up by 0.49 eV, which makes the least direct gap 0.77 eV, as in HSE06. The band gap in HSE06 is 0.67 eV, and without phonons nothing is absorbed between the two. The calculated cell is nearly 3 copies of a smaller one, whose bands it folds together, so the least direct gap here may be an indirect gap of that smaller cell.", "The transition across r²SCAN+U's least direct gap, at the zone-boundary point k = (0.5, −0.5, 0) in this cell's folded zone, is weak: its Kane energy 2|p|²/m is 0.08 eV, as a mean over polarisations. No transition at that point up to 3.0 eV higher has a mean Kane energy of 1 eV. But absorption is strong just above that gap, so the transition across the least direct gap doesn't describe the edge.", "The polarisations' onsets lie close together: their spread, from where one reaches 1 per μm to where all do, is 0.04 eV.", "Up to 8 eV, the mean ε₂, smoothed by 0.1 eV, has 6 peaks, of which the lowest in energy and the most prominent are 9.3 at 0.9 eV, 4.4 at 1.9 eV, 3.2 at 5.1 eV and 4.8 at 7.2 eV.", "Light of 589 nm lies above the direct gap, so the index there is the real part of a complex one, which we haven't tested and which can change fast with the wavelength. The mean index doesn't rise from 656 nm to 486, where it is 2.24 and 2.23, so it has no Abbe number.", "Sunlight (AM1.5G) offers 61.1 mA/cm² above the band gap of 0.67 eV, of which a film 500 nm thick on a mirror, with no reflection at its front, absorbs 40.8 by direct transitions. With only the radiative loss of a perfect absorber with that gap, a film's efficiency would be 14.4%. That is as uncertain as the absorption near the edge.", "The shift exceeds the gap that it corrects, so the strength of the absorption near the edge is uncertain. Where that absorption is strong, the index is uncertain too, even at long wavelengths. In a magnet one shift for all transitions is crude, and those within an ion's own shell, which colour many such crystals, are missing.", "HSE06 can hold up moments and open a false gap in a compound of a 4d or 5d metal that is really a metal, as many ruthenates and molybdates are.", "The remaining notes are on the crystal's structure and ground state.", "The crystal's relaxation began in space group C2/m with 21 atoms in the primitive cell, and didn't keep that symmetry.", "The magnetic order is undecided, since the lowest states are too close to rank with confidence.", "The crystal has moments on Ru, which has no U, and in our tests on such compounds so narrow a gap in r²SCAN+U was typically a seventh of HSE06's.", "The ground state leaves out spin–orbit coupling, which is strong on Ru, and can change or remove the moments, and with them the order and any gap."]}, "run_times": {"this_property": ["HSE06 single point with band energies, 3 runs (21 atoms, 36 k-points, spin-polarised): from 1.9 min to 2.2 min (both of those: bands at 11 k-points) on 16 vCPUs (AMD EPYC), summing to 6.2 min.", "PBEsol+U single point, 6 runs (21 atoms, 12 k-points, spin-polarised): 7 to 14 s each on 4 vCPUs, summing to 77 s.", "PBEsol+U search for the lowest filling of the orbitals (21 atoms, 12 k-points, spin-polarised, light settings): 85 s on 4 vCPUs (Intel Xeon).", "r²SCAN+U single point with independent-particle optics (21 atoms, 180 k-points, 195 bands, k·p interpolation between the k-points, spin-polarised): 2.7 min on 16 vCPUs (AMD EPYC).", "r²SCAN+U single point with independent-particle optics (21 atoms, 180 k-points, 1 k-point for the optics, 70 empty bands, spin-polarised): 2.1 min on 16 vCPUs (AMD EPYC).", "Together these used 3.1 vCPU-hours."]}}